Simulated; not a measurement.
{"formula": "RbInCr2O8", "space_group": "C2/m", "property": "orbital make-up of the electronic states", "method": {"name": "r²SCAN, with Löwdin's projections of the states", "program": "our DFT code", "known_error": "In our tests on 61 crystals, our DFT code and VASP agreed within 0.05 eV on a centre and 1 point on a share nine times in ten, but another choice of orbitals often changes a share by 10 to 60% of itself, and typically moves a centre by 0.1 eV, or by 0.3 for an early metal's d and 0.7 for a metal's p."}, "notes": ["Our DFT code projects the states on free atoms' orbitals, made orthogonal by Löwdin's method, and our own script averages over energy, so counts and shares are approximate.", "A shell's centre is the mean energy of the middle 80% of its filled states, over all its element's atoms, and its marks are the means around their 10% and 90% points. Its count includes its share of the bonds, so a formally empty shell has one too.", "What a shell has below the lowest energy that is counted, as in the 2s bands of N, O and F, is left out, so its count can be short.", "Energies are from the valence-band top, and states are counted down to −12 eV, or −17 for Rb 4p and In 5s. A shell may have gaps between its marks, so its centre is a mean and needn't be a level. Weight in a distant band can pull a mark far out, and the centre too.", "The shares of the highest filled and the lowest empty state are means over any states that are degenerate with them. Those within 0.3 eV can differ, since a flatter band nearby can outweigh that state.", "The rest of the states lies in shells that aren't named, such as most elements' outer s, or in no orbital, as between the atoms. Most metals' empty p shells aren't projected on, so their neighbours' counts and shares take in part of that weight.", "These states are calculated without spin–orbit coupling, which would split In 5p and Rb 4p.", "The remaining notes are on the crystal's structure and ground state.", "In a chromate or an alkali metal's vanadate, the gap in r²SCAN can be too wide, as four were by 15 to 23% in our tests."], "structure": {"cell": {"a": 8.822, "b": 5.66, "c": 8.187, "beta": 95.96}, "sites": [["Rb", "2a", 0, 0, 0], ["In", "2c", 0, 0, 0.5], ["Cr", "4i", 0.3807, 0, 0.704], ["O", "4i", 0.2421, 0, 0.5547], ["O", "4i", 0.3181, 0, 0.8801], ["O", "8j", 0.0138, 0.2588, 0.3116]], "relaxed_in": "r²SCAN", "starting_structure": "a calculated one from the Alexandria database"}, "values": {"filled_shells": {"Rb 4p": {"electrons_per_atom": 6.0, "centre_eV": -7.87, "lower_mark_eV": -7.9, "upper_mark_eV": -7.8}, "In 5s": {"electrons_per_atom": 0.5, "centre_eV": -5.3, "lower_mark_eV": -5.5, "upper_mark_eV": -3.0}, "In 5p": {"electrons_per_atom": 0.6, "centre_eV": -3.72, "lower_mark_eV": -4.4, "upper_mark_eV": -1.3}, "Cr 3d": {"electrons_per_atom": 3.9, "centre_eV": -3.45, "lower_mark_eV": -4.5, "upper_mark_eV": -2.7}, "O 2p": {"electrons_per_atom": 4.7, "centre_eV": -1.9, "lower_mark_eV": -4.1, "upper_mark_eV": -0.3}}, "shares_within_0.3_eV_of_the_valence_band_top_percent": {"O 2p": 98, "the rest": 1}, "shares_within_0.3_eV_of_the_conduction_band_bottom_percent": {"Cr 3d": 55, "O 2p": 32, "In 5s": 5, "In 5p": 2, "the rest": 6}, "shares_of_the_highest_filled_state_percent": {"O 2p": 99}, "shares_of_the_lowest_empty_state_percent": {"Cr 3d": 55, "O 2p": 28, "In 5s": 8, "In 5p": 3, "the rest": 6}}, "ground_state": {"method": "r²SCAN", "program": "our DFT code", "energy_above_hull_meV_per_atom": 0, "magnetic_order": "none"}, "notes_on_the_results": {"notes": ["The highest energy at which Rb 4p holds most of the states is −7.76 eV, and the next band begins 2.20 eV above that."]}, "run_times": {"this_property": ["Our DFT code, r²SCAN single point with density of states (12 atoms, 108 k-points, 1,008-point k-mesh for the density of states): 11 s on 16 vCPUs (AMD EPYC)."]}}